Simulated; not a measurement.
{"series": "On fluorides and fluorinated surfaces, Al(CH₃)₃ hands one CH₃ to a metal atom, and leaves with one of the surface's halogen atoms", "what_changes": "the surface", "about": "These values are gathered from the members' own records, and the series may have further members that aren't given here. A pair of members is compared in the methods that have both. The methods disagree on it if two put it in opposite orders, each by more than any stated margin, and it's otherwise too close to tell if one is within that margin. Signs are counted likewise. A percentage is null where the mean size is within the margin. Agreement between methods doesn't show that they're right.", "quantities": [{"quantity": "the barrier from the lowest earlier minimum on the surface to the saddle, in eV"}, {"quantity": "the largest rise on the whole way from the reactants to the products, any desorption included, in eV", "methods_and_checks": [{"for": ["CaF₂(111)", "GaF₃(01-12) at its fivefold site", "GaF₃(01-12) at its sixfold site", "HfF₄(100)", "HfF₄(100) with one added HfF₄ unit", "LaF₃(0001)", "LiF(100)", "MgF₂(110)", "ScF₃(100) at its fivefold site", "ScF₃(100) at its sixfold site", "SnF₄(001)", "SrF₂(111)", "YF₃(010)", "ZnF₂(110)", "ZnF₂(110) with one added ZnF₂ unit", "amorphous AlF₃", "amorphous AlOF", "amorphous Al₂O₃ with 7.2 F per nm²", "amorphous HfF₄", "amorphous HfOF₂", "amorphous HfO₂ with 6.7 F per nm²", "fluorinated bixbyite In₂O₃(111), with 3.4 F per nm²", "fluorinated bixbyite Y₂O₃(111), with 3.1 F per nm²", "fluorinated monoclinic HfO₂(-111), with 18.3 F per nm²", "fluorinated rutile SnO₂(110), with 9.3 F per nm²", "fluorinated wurtzite ZnO(10-10), with 11.9 F per nm²", "fluorinated α-Al₂O₃(0001), with 10.2 F per nm²", "fluorinated α-Al₂O₃(0001), with 15.3 F per nm²", "fluorinated β-Ga₂O₃(010), with 11.6 F per nm²", "α-AlF₃(01-12) at its fivefold site", "α-AlF₃(01-12) at its sixfold site", "α-AlF₃(01-12) with one added AlF₃ unit", "α-AlF₃(11-20)", "β-ZrF₄(-111)", "β-ZrF₄(100)", "β-ZrF₄(100) with one added ZrF₄ unit"], "about": "A model of a step in thermal atomic layer etching. Materials and reagents are varied systematically, so this pair needn't be a known or workable etch. A star marks what is bound to the surface. Each gas is the one written molecule, though some would condense or form dimers, as those of Al and Ga do strongly. Plane-wave PAW DFT on slabs in the DFT code, with no zero-point terms. A learned potential proposed the structures, r²SCAN+rVV10 converged them, and any other method is a single point on those. This sort missed our check against the temperatures at which chlorosilanes begin to exchange Cl for F on fluoride powders, which tests only an order. Over 14 cases, the path's highest point over the free reagent in r²SCAN+rVV10 put 16 of 22 like pairs (73%) in the measured order, where the mark was 75% and chance gives 50%. No other reagent or sort of surface was tested. Si(CH₃)₄, which doesn't react, lay above SiCl₄ on 5 of the 5 fluorides that have both values, where the mark was 5 of 6. No single step's measured barrier was found. RPBE has no dispersion term, so can put a state that dispersion binds, as it does a large adsorbed molecule, far too high. The methods' agreement is therefore also counted without it. A search with twice the effort and another seed led DFT to a highest saddle or a product over 0.1 eV lower in 8 of 28 repeated cases (by up to 1.19 eV), and to another sort of outcome in 3. On bare oxides alone, it found a lower one in 4 of 7. "}, {"for": ["amorphous SiO₂ with 4.1 F per nm²", "α-cristobalite SiO₂(101) with 4.9 F per nm²", "β-Si₃N₄(0001) with 6.0 F and 6.0 NH per nm²"], "about": "A model of a step in thermal atomic layer etching. Materials and reagents are varied systematically, so this pair needn't be a known or workable etch. A star marks what is bound to the surface. Each gas is the one written molecule, though some would condense or form dimers, as those of Al and Ga do strongly. Plane-wave PAW DFT on slabs in the DFT code, with no zero-point terms. A learned potential proposed the structures, r²SCAN+rVV10 converged them, and any other method is a single point on those. This sort missed our check against the temperatures at which chlorosilanes begin to exchange Cl for F on fluoride powders, which tests only an order. Over 14 cases, the path's highest point over the free reagent in r²SCAN+rVV10 put 16 of 22 like pairs (73%) in the measured order, where the mark was 75% and chance gives 50%. No other reagent or sort of surface was tested. Si(CH₃)₄, which doesn't react, lay above SiCl₄ on 5 of the 5 fluorides that have both values, where the mark was 5 of 6. No single step's measured barrier was found. RPBE has no dispersion term, so can put a state that dispersion binds, as it does a large adsorbed molecule, far too high. The methods' agreement is therefore also counted without it. A value “on a cluster” is a hybrid's on the slab, corrected to the named method on a cluster that is cut from it, and so isn't independent of that hybrid's. A search with twice the effort and another seed led DFT to a highest saddle or a product over 0.1 eV lower in 8 of 28 repeated cases (by up to 1.19 eV), and to another sort of outcome in 3. On bare oxides alone, it found a lower one in 4 of 7. "}]}, {"quantity": "the saddle's energy from the gas, in eV"}, {"quantity": "the adsorption energy, in eV", "methods_and_checks": [{"for": ["CaF₂(111)", "GaF₃(01-12) at its fivefold site", "GaF₃(01-12) at its sixfold site", "HfF₄(100)", "HfF₄(100) with one added HfF₄ unit", "LaF₃(0001)", "LiF(100)", "MgF₂(110)", "ScF₃(100) at its fivefold site", "ScF₃(100) at its sixfold site", "SnF₄(001)", "SrF₂(111)", "YF₃(010)", "ZnF₂(110)", "ZnF₂(110) with one added ZnF₂ unit", "amorphous AlF₃", "amorphous AlOF", "amorphous Al₂O₃ with 7.2 F per nm²", "amorphous HfF₄", "amorphous HfOF₂", "amorphous HfO₂ with 6.7 F per nm²", "fluorinated bixbyite In₂O₃(111), with 3.4 F per nm²", "fluorinated bixbyite Y₂O₃(111), with 3.1 F per nm²", "fluorinated monoclinic HfO₂(-111), with 18.3 F per nm²", "fluorinated wurtzite ZnO(10-10), with 11.9 F per nm²", "fluorinated α-Al₂O₃(0001), with 10.2 F per nm²", "fluorinated α-Al₂O₃(0001), with 15.3 F per nm²", "fluorinated β-Ga₂O₃(010), with 11.6 F per nm²", "α-AlF₃(01-12) at its fivefold site", "α-AlF₃(01-12) at its sixfold site", "α-AlF₃(01-12) with one added AlF₃ unit", "α-AlF₃(11-20)", "β-ZrF₄(-111)", "β-ZrF₄(100)", "β-ZrF₄(100) with one added ZrF₄ unit"], "about": "A model of a step in thermal atomic layer etching. Materials and reagents are varied systematically, so this pair needn't be a known or workable etch. A star marks what is bound to the surface. Each gas is the one written molecule, though some would condense or form dimers, as those of Al and Ga do strongly. Plane-wave PAW DFT on slabs in the DFT code, with no zero-point terms. A learned potential proposed the structures, r²SCAN+rVV10 converged them, and any other method is a single point on those. This sort missed our check against the temperatures at which chlorosilanes begin to exchange Cl for F on fluoride powders, which tests only an order. Over 14 cases, the path's highest point over the free reagent in r²SCAN+rVV10 put 16 of 22 like pairs (73%) in the measured order, where the mark was 75% and chance gives 50%. No other reagent or sort of surface was tested. Si(CH₃)₄, which doesn't react, lay above SiCl₄ on 5 of the 5 fluorides that have both values, where the mark was 5 of 6. No single step's measured barrier was found. RPBE has no dispersion term, so can put a state that dispersion binds, as it does a large adsorbed molecule, far too high. The methods' agreement is therefore also counted without it. A search with twice the effort and another seed led DFT to a highest saddle or a product over 0.1 eV lower in 8 of 28 repeated cases (by up to 1.19 eV), and to another sort of outcome in 3. On bare oxides alone, it found a lower one in 4 of 7. "}, {"for": ["amorphous SiO₂ with 4.1 F per nm²", "α-cristobalite SiO₂(101) with 4.9 F per nm²", "β-Si₃N₄(0001) with 6.0 F and 6.0 NH per nm²"], "about": "A model of a step in thermal atomic layer etching. Materials and reagents are varied systematically, so this pair needn't be a known or workable etch. A star marks what is bound to the surface. Each gas is the one written molecule, though some would condense or form dimers, as those of Al and Ga do strongly. Plane-wave PAW DFT on slabs in the DFT code, with no zero-point terms. A learned potential proposed the structures, r²SCAN+rVV10 converged them, and any other method is a single point on those. This sort missed our check against the temperatures at which chlorosilanes begin to exchange Cl for F on fluoride powders, which tests only an order. Over 14 cases, the path's highest point over the free reagent in r²SCAN+rVV10 put 16 of 22 like pairs (73%) in the measured order, where the mark was 75% and chance gives 50%. No other reagent or sort of surface was tested. Si(CH₃)₄, which doesn't react, lay above SiCl₄ on 5 of the 5 fluorides that have both values, where the mark was 5 of 6. No single step's measured barrier was found. RPBE has no dispersion term, so can put a state that dispersion binds, as it does a large adsorbed molecule, far too high. The methods' agreement is therefore also counted without it. A value “on a cluster” is a hybrid's on the slab, corrected to the named method on a cluster that is cut from it, and so isn't independent of that hybrid's. A search with twice the effort and another seed led DFT to a highest saddle or a product over 0.1 eV lower in 8 of 28 repeated cases (by up to 1.19 eV), and to another sort of outcome in 3. On bare oxides alone, it found a lower one in 4 of 7. "}], "members": [{"member": "CaF₂(111)", "note": "F* + Al(CH₃)₃ → CH₃* + AlF(CH₃)₂. The gas is bound as an adduct, by its Al to the surface's F. Once the gas had left, the ligand moved to another atom. Its own record lists a doubt.", "r²SCAN+rVV10": -1.6, "HSE06-D3(BJ)": -1.66, "rev-vdW-DF2": -1.26, "RPBE": -0.29, "ωB97M-V": -1.5}, {"member": "GaF₃(01-12) at its fivefold site", "note": "F* + Al(CH₃)₃ → CH₃* + AlF(CH₃)₂. The gas is bound as an adduct, by its Al to the surface's F. A ligand has all but passed to the surface. Its own record lists a doubt.", "r²SCAN+rVV10": -2.54, "HSE06-D3(BJ)": -2.38, "rev-vdW-DF2": -2.24, "RPBE": -1.2, "ωB97M-V": -2.47}, {"member": "GaF₃(01-12) at its sixfold site", "note": "F* + Al(CH₃)₃ → CH₃* + AlF(CH₃)₂. The gas is bound as an adduct, by its Al to the surface's F. A ligand has all but passed to the surface. Its own record lists a doubt.", "r²SCAN+rVV10": -2.53, "HSE06-D3(BJ)": -2.37, "rev-vdW-DF2": -2.24, "RPBE": -1.18, "ωB97M-V": -2.47}, {"member": "HfF₄(100)", "note": "F* + Al(CH₃)₃ → CH₃* + AlF(CH₃)₂. The gas is bound as an adduct, by its Al to the surface's F.", "r²SCAN+rVV10": -1.51, "HSE06-D3(BJ)": -1.41, "rev-vdW-DF2": -1.15, "RPBE": -0.16, "ωB97M-V": -1.46}, {"member": "HfF₄(100) with one added HfF₄ unit", "note": "F* + Al(CH₃)₃ → CH₃* + AlF(CH₃)₂. The gas is bound as an adduct, by its Al to the surface's F. Its starting surface lies 0.1 eV above its lowest form. ", "r²SCAN+rVV10": -1.46, "HSE06-D3(BJ)": -1.39, "rev-vdW-DF2": -1.15, "RPBE": -0.4, "ωB97M-V": -1.39}, {"member": "LaF₃(0001)", "note": "F* + Al(CH₃)₃ → CH₃* + AlF(CH₃)₂. The gas is bound as an adduct, by its Al to the surface's F. Once the gas had left, the ligand moved to another atom.", "r²SCAN+rVV10": -1.56, "HSE06-D3(BJ)": -1.6, "rev-vdW-DF2": -1.24, "RPBE": -0.2, "ωB97M-V": -1.55}, {"member": "LiF(100)", "note": "F* + Al(CH₃)₃ → CH₃* + AlF(CH₃)₂. The gas is bound as an adduct, by its Al to the surface's F. Once the gas had left, the ligand moved to another atom. Its own record lists a doubt.", "r²SCAN+rVV10": -1.23, "HSE06-D3(BJ)": -1.41, "rev-vdW-DF2": -0.97, "RPBE": -0.18, "ωB97M-V": -1.15}, {"member": "MgF₂(110)", "note": "F* + Al(CH₃)₃ → CH₃* + AlF(CH₃)₂. The gas is bound as an adduct, by its Al to the surface's F.", "r²SCAN+rVV10": -1.47, "HSE06-D3(BJ)": -1.41, "rev-vdW-DF2": -1.11, "RPBE": -0.03, "ωB97M-V": -1.4}, {"member": "ScF₃(100) at its fivefold site", "note": "F* + Al(CH₃)₃ → CH₃* + AlF(CH₃)₂. The gas is bound as an adduct, by its Al to the surface's F. Its own record lists a doubt.", "r²SCAN+rVV10": -1.96, "HSE06-D3(BJ)": -1.8, "rev-vdW-DF2": -1.51, "RPBE": -0.4, "ωB97M-V": -1.9}, {"member": "ScF₃(100) at its sixfold site", "note": "F* + Al(CH₃)₃ → CH₃* + AlF(CH₃)₂. The gas is bound as an adduct, by its Al to the surface's F. Its own record lists a doubt.", "r²SCAN+rVV10": -1.97, "HSE06-D3(BJ)": -1.8, "rev-vdW-DF2": -1.52, "RPBE": -0.41, "ωB97M-V": -1.9}, {"member": "SnF₄(001)", "note": "F* + Al(CH₃)₃ → CH₃* + AlF(CH₃)₂. The gas is bound as an adduct, by its Al to the surface's F. The gap all but closes on the way. Its own record lists a doubt.", "r²SCAN+rVV10": -0.76, "HSE06-D3(BJ)": -0.5, "rev-vdW-DF2": -0.67, "RPBE": 0.26}, {"member": "SrF₂(111)", "note": "F* + Al(CH₃)₃ → CH₃* + AlF(CH₃)₂. The gas is bound as an adduct, by its Al to the surface's F. Once the gas had left, the ligand moved to another atom. Its own record lists a doubt.", "r²SCAN+rVV10": -1.82, "HSE06-D3(BJ)": -1.88, "rev-vdW-DF2": -1.47, "RPBE": -0.51, "ωB97M-V": -1.73}, {"member": "YF₃(010)", "note": "F* + Al(CH₃)₃ → CH₃* + AlF(CH₃)₂. The gas is bound as an adduct, by its Al to the surface's F. Its own record lists a doubt.", "r²SCAN+rVV10": -1.24, "HSE06-D3(BJ)": -1.23, "rev-vdW-DF2": -0.93, "RPBE": 0.07, "ωB97M-V": -1.2}, {"member": "ZnF₂(110)", "note": "F* + Al(CH₃)₃ → CH₃* + AlF(CH₃)₂. The gas is bound as an adduct, by its Al to the surface's F. Its own record lists a doubt.", "r²SCAN+rVV10": -1.81, "HSE06-D3(BJ)": -1.57, "rev-vdW-DF2": -1.38, "RPBE": -0.08, "ωB97M-V": -1.68}, {"member": "ZnF₂(110) with one added ZnF₂ unit", "note": "F* + Al(CH₃)₃ → CH₃* + AlF(CH₃)₂. The gas is bound as an adduct, by its Al to the surface's F. Its own record lists a doubt.", "r²SCAN+rVV10": -2.16, "HSE06-D3(BJ)": -2.1, "rev-vdW-DF2": -1.98, "RPBE": -1.23, "ωB97M-V": -2.08}, {"member": "amorphous AlF₃", "note": "F* + Al(CH₃)₃ → CH₃* + AlF(CH₃)₂. The gas is bound as an adduct, by its Al to the surface's F. Its own record lists a doubt.", "r²SCAN+rVV10": -1.15, "HSE06-D3(BJ)": -1.05, "rev-vdW-DF2": -0.94, "RPBE": -0.33, "ωB97M-V": -1.09}, {"member": "amorphous AlOF", "note": "No reliable value was found."}, {"member": "amorphous Al₂O₃ with 7.2 F per nm²", "note": "F* + Al(CH₃)₃ → CH₃* + AlF(CH₃)₂. The gas is bound as an adduct, by its Al to the surface's F. A ligand has all but passed to the surface. It's on the prepared surface, which can rebuild to a lower form. Its own record lists a doubt.", "r²SCAN+rVV10": -1.59, "HSE06-D3(BJ)": -1.65, "rev-vdW-DF2": -1.46, "RPBE": -0.84, "ωB97M-V": -1.54}, {"member": "amorphous HfF₄", "note": "F* + Al(CH₃)₃ → CH₃* + AlF(CH₃)₂. The gas is bound as an adduct, by its Al to the surface's F. Its own record lists a doubt.", "r²SCAN+rVV10": -1.49, "HSE06-D3(BJ)": -1.44, "rev-vdW-DF2": -1.19, "RPBE": -0.32, "ωB97M-V": -1.44}, {"member": "amorphous HfOF₂", "note": "F* + Al(CH₃)₃ → CH₃* + AlF(CH₃)₂. The gas is bound as an adduct, by its Al to the surface's F. Its starting surface lies 0.2 eV above its lowest form. Its own record lists a doubt.", "r²SCAN+rVV10": -1.47, "HSE06-D3(BJ)": -1.46, "rev-vdW-DF2": -1.13, "RPBE": 0.03, "ωB97M-V": -1.47}, {"member": "amorphous HfO₂ with 6.7 F per nm²", "note": "F* + Al(CH₃)₃ → CH₃* + AlF(CH₃)₂. The gas is bound as an adduct, by its Al to the surface's O. The whole face can rebuild to a lower form. Its starting surface lies 0.2 eV above its lowest form. Its own record lists a doubt.", "r²SCAN+rVV10": -1.74, "HSE06-D3(BJ)": -1.84, "rev-vdW-DF2": -1.38, "RPBE": -0.09, "ωB97M-V": -1.76}, {"member": "amorphous SiO₂ with 4.1 F per nm²", "note": "F* + Al(CH₃)₃ → CH₃* + AlF(CH₃)₂. It's on the prepared surface, which can rebuild to a lower form. Its own record lists a doubt.", "r²SCAN+rVV10": -0.64, "CCSD(T) on a cluster": -0.62, "HSE06-D3(BJ)": -0.67, "rev-vdW-DF2": -0.53, "RPBE": 0.24, "ωB97M-V": -0.66}, {"member": "fluorinated bixbyite In₂O₃(111), with 3.4 F per nm²", "note": "F* + Al(CH₃)₃ → CH₃* + AlF(CH₃)₂. The gas is bound as an adduct, by its Al to the surface's O. Its own record lists a doubt.", "r²SCAN+rVV10": -2.06, "HSE06-D3(BJ)": -2.09, "rev-vdW-DF2": -1.61, "RPBE": -0.37}, {"member": "fluorinated bixbyite Y₂O₃(111), with 3.1 F per nm²", "note": "F* + Al(CH₃)₃ → CH₃* + AlF(CH₃)₂. The gas is bound as an adduct, by its Al to the surface's O. Its own record lists a doubt.", "r²SCAN+rVV10": -2.56, "HSE06-D3(BJ)": -2.71, "rev-vdW-DF2": -2.16, "RPBE": -1.01, "ωB97M-V": -2.57}, {"member": "fluorinated monoclinic HfO₂(-111), with 18.3 F per nm²", "note": "F* + Al(CH₃)₃ → CH₃* + AlF(CH₃)₂. The gas is bound as an adduct, by its Al to the surface's F. It's on the prepared surface, which can rebuild to a lower form. Its own record lists a doubt. In the adsorbed complex, from which the barrier counts, F131 has swung 2.7 Å aside to bridge to Hf104, and a CH₃ already bridges to the reacting atom, with its Al–C bond 18% longer than in the gas. The barrier includes undoing both. No path straight on from that complex was calculated, so the exchange may be easier. In rev-vdW-DF2 and RPBE the path's start lies below that complex. ", "r²SCAN+rVV10": -0.92, "HSE06-D3(BJ)": -0.95, "rev-vdW-DF2": -0.56, "RPBE": 0.72, "ωB97M-V": -0.95}, {"member": "fluorinated wurtzite ZnO(10-10), with 11.9 F per nm²", "note": "F* + Al(CH₃)₃ → CH₃* + AlF(CH₃)₂. The gas is bound as an adduct, by its Al to the surface's F. It's on the prepared surface, which can rebuild to a lower form. Its own record lists a doubt.", "r²SCAN+rVV10": -1.64, "HSE06-D3(BJ)": -1.6, "rev-vdW-DF2": -1.48, "RPBE": -0.87}, {"member": "fluorinated α-Al₂O₃(0001), with 10.2 F per nm²", "note": "No reliable value was found."}, {"member": "fluorinated α-Al₂O₃(0001), with 15.3 F per nm²", "note": "F* + Al(CH₃)₃ → CH₃* + AlF(CH₃)₂. Its own record lists a doubt.", "r²SCAN+rVV10": -0.4, "HSE06-D3(BJ)": -0.49, "rev-vdW-DF2": -0.34, "RPBE": 0.23, "ωB97M-V": -0.43}, {"member": "fluorinated β-Ga₂O₃(010), with 11.6 F per nm²", "note": "F* + Al(CH₃)₃ → CH₃* + AlF(CH₃)₂. The gas is bound as an adduct, by its Al to the surface's F. A ligand has all but passed to the surface. It's on the prepared surface, which can rebuild to a lower form. Its own record lists a doubt.", "r²SCAN+rVV10": -2.4, "HSE06-D3(BJ)": -2.41, "rev-vdW-DF2": -2.13, "RPBE": -1.32, "ωB97M-V": -2.32}, {"member": "α-AlF₃(01-12) at its fivefold site", "note": "F* + Al(CH₃)₃ → CH₃* + AlF(CH₃)₂. The gas is bound as an adduct, by its Al to the surface's F. Its own record lists a doubt.", "r²SCAN+rVV10": -1.95, "HSE06-D3(BJ)": -1.83, "rev-vdW-DF2": -1.63, "RPBE": -0.65, "ωB97M-V": -1.87}, {"member": "α-AlF₃(01-12) at its sixfold site", "note": "F* + Al(CH₃)₃ → CH₃* + AlF(CH₃)₂. The gas is bound as an adduct, by its Al to the surface's F. Its own record lists a doubt.", "r²SCAN+rVV10": -1.93, "HSE06-D3(BJ)": -1.82, "rev-vdW-DF2": -1.62, "RPBE": -0.61, "ωB97M-V": -1.86}, {"member": "α-AlF₃(01-12) with one added AlF₃ unit", "note": "F* + Al(CH₃)₃ → CH₃* + AlF(CH₃)₂. The gas is bound as an adduct, by its Al to the surface's F. Its own record lists a doubt.", "r²SCAN+rVV10": -1.96, "HSE06-D3(BJ)": -1.84, "rev-vdW-DF2": -1.62, "RPBE": -0.58, "ωB97M-V": -1.88}, {"member": "α-AlF₃(11-20)", "note": "F* + Al(CH₃)₃ → CH₃* + AlF(CH₃)₂. The gas is bound as an adduct, by its Al to the surface's F.", "r²SCAN+rVV10": -2.09, "HSE06-D3(BJ)": -1.93, "rev-vdW-DF2": -1.71, "RPBE": -0.66, "ωB97M-V": -1.98}, {"member": "α-cristobalite SiO₂(101) with 4.9 F per nm²", "note": "F* + Al(CH₃)₃ → CH₃* + AlF(CH₃)₂. The gas is bound as an adduct, by its Al to the surface's F.", "r²SCAN+rVV10": -0.49, "CCSD(T) on a cluster": -0.46, "HSE06-D3(BJ)": -0.49, "rev-vdW-DF2": -0.38, "RPBE": 0.17, "ωB97M-V": -0.49}, {"member": "β-Si₃N₄(0001) with 6.0 F and 6.0 NH per nm²", "note": "F* + Al(CH₃)₃ → CH₃* + AlF(CH₃)₂. The gas is bound as an adduct, by its Al to the surface's F. Its own record lists a doubt.", "r²SCAN+rVV10": -0.73, "CCSD(T) on a cluster": -0.74, "HSE06-D3(BJ)": -0.76, "rev-vdW-DF2": -0.59, "RPBE": 0.17, "ωB97M-V": -0.74}, {"member": "β-ZrF₄(-111)", "note": "F* + Al(CH₃)₃ → CH₃* + AlF(CH₃)₂. The gas is bound as an adduct, by its Al to the surface's F. Its own record lists a doubt.", "r²SCAN+rVV10": -0.87, "HSE06-D3(BJ)": -0.75, "rev-vdW-DF2": -0.55, "RPBE": 0.31, "ωB97M-V": -0.78}, {"member": "β-ZrF₄(100)", "note": "F* + Al(CH₃)₃ → CH₃* + AlF(CH₃)₂. The gas is bound as an adduct, by its Al to the surface's F. Its own record lists a doubt.", "r²SCAN+rVV10": -1.41, "HSE06-D3(BJ)": -1.32, "rev-vdW-DF2": -1.06, "RPBE": -0.07, "ωB97M-V": -1.33}, {"member": "β-ZrF₄(100) with one added ZrF₄ unit", "note": "F* + Al(CH₃)₃ → CH₃* + AlF(CH₃)₂. The gas is bound as an adduct, by its Al to the surface's F. Its starting surface lies 0.1 eV above its lowest form. In the adsorbed complex, from which the barrier counts, the gas is bonded to Zr25 and F143 and not to the reacting site. In r²SCAN+rVV10 0.12 eV of the barrier (28%) is its move from there to the path's start. Its bridging Al–C bond is already 17% longer than in the gas, and on the matching slab of Hf that pose makes the exchange as DFT relaxes it.", "r²SCAN+rVV10": -1.5, "HSE06-D3(BJ)": -1.41, "rev-vdW-DF2": -1.13, "RPBE": 0.07, "ωB97M-V": -1.45}], "agreement": {"margin": 0.03, "all methods but RPBE and CCSD(T) on a cluster": {"on_each_member's_sign": {"agree": 36, "disagree": 0}, "on_each_pair's_order": {"agree": 544, "disagree": 30, "too_close_to_tell": 56}}, "all methods": {"on_each_member's_sign": {"agree": 25, "disagree": 9, "too_close_to_tell": 2}, "on_each_pair's_order": {"agree": 482, "disagree": 102, "too_close_to_tell": 46}}, "HSE06-D3(BJ) against r²SCAN+rVV10": {"on_each_member's_sign": {"agree": 36, "disagree": 0}, "on_each_pair's_order": {"agree": 564, "disagree": 16, "too_close_to_tell": 50}, "mean_difference": 0.0442, "mean_absolute_difference_as_percent_of_the_mean_size": 5.9, "mean_absolute_difference_in_changes_between_members_as_percent_of_their_mean_size": 18.4}, "rev-vdW-DF2 against r²SCAN+rVV10": {"on_each_member's_sign": {"agree": 36, "disagree": 0}, "on_each_pair's_order": {"agree": 574, "disagree": 8, "too_close_to_tell": 48}, "mean_difference": 0.294, "mean_absolute_difference_as_percent_of_the_mean_size": 18.7, "mean_absolute_difference_in_changes_between_members_as_percent_of_their_mean_size": 18.3}, "ωB97M-V against r²SCAN+rVV10": {"on_each_member's_sign": {"agree": 33, "disagree": 0}, "on_each_pair's_order": {"agree": 496, "disagree": 2, "too_close_to_tell": 30}, "mean_difference": 0.0503, "mean_absolute_difference_as_percent_of_the_mean_size": 3.6, "mean_absolute_difference_in_changes_between_members_as_percent_of_their_mean_size": 7.4}, "RPBE against r²SCAN+rVV10": {"on_each_member's_sign": {"agree": 25, "disagree": 9, "too_close_to_tell": 2}, "on_each_pair's_order": {"agree": 501, "disagree": 81, "too_close_to_tell": 48}, "mean_difference": 1.25, "mean_absolute_difference_as_percent_of_the_mean_size": 79.3, "mean_absolute_difference_in_changes_between_members_as_percent_of_their_mean_size": 53.5}, "CCSD(T) on a cluster against r²SCAN+rVV10": {"on_each_member's_sign": {"agree": 3, "disagree": 0}, "on_each_pair's_order": {"agree": 3, "disagree": 0}, "mean_difference": 0.0133, "mean_absolute_difference_as_percent_of_the_mean_size": 3.2, "mean_absolute_difference_in_changes_between_members_as_percent_of_their_mean_size": 16.7}}}, {"quantity": "the reaction energy, in eV", "methods_and_checks": [{"for": ["CaF₂(111)", "GaF₃(01-12) at its fivefold site", "GaF₃(01-12) at its sixfold site", "HfF₄(100)", "HfF₄(100) with one added HfF₄ unit", "LaF₃(0001)", "LiF(100)", "MgF₂(110)", "ScF₃(100) at its fivefold site", "ScF₃(100) at its sixfold site", "SnF₄(001)", "SrF₂(111)", "YF₃(010)", "ZnF₂(110)", "ZnF₂(110) with one added ZnF₂ unit", "amorphous AlF₃", "amorphous AlOF", "amorphous Al₂O₃ with 7.2 F per nm²", "amorphous HfF₄", "amorphous HfOF₂", "amorphous HfO₂ with 6.7 F per nm²", "fluorinated bixbyite In₂O₃(111), with 3.4 F per nm²", "fluorinated bixbyite Y₂O₃(111), with 3.1 F per nm²", "fluorinated monoclinic HfO₂(-111), with 18.3 F per nm²", "fluorinated rutile SnO₂(110), with 9.3 F per nm²", "fluorinated wurtzite ZnO(10-10), with 11.9 F per nm²", "fluorinated α-Al₂O₃(0001), with 10.2 F per nm²", "fluorinated α-Al₂O₃(0001), with 15.3 F per nm²", "fluorinated β-Ga₂O₃(010), with 11.6 F per nm²", "α-AlF₃(01-12) at its fivefold site", "α-AlF₃(01-12) at its sixfold site", "α-AlF₃(01-12) with one added AlF₃ unit", "α-AlF₃(11-20)", "β-ZrF₄(-111)", "β-ZrF₄(100)", "β-ZrF₄(100) with one added ZrF₄ unit"], "about": "A model of a step in thermal atomic layer etching. Materials and reagents are varied systematically, so this pair needn't be a known or workable etch. A star marks what is bound to the surface. Each gas is the one written molecule, though some would condense or form dimers, as those of Al and Ga do strongly. Plane-wave PAW DFT on slabs in the DFT code, with no zero-point terms. A learned potential proposed the structures, r²SCAN+rVV10 converged them, and any other method is a single point on those. This sort missed our check against the temperatures at which chlorosilanes begin to exchange Cl for F on fluoride powders, which tests only an order. Over 14 cases, the path's highest point over the free reagent in r²SCAN+rVV10 put 16 of 22 like pairs (73%) in the measured order, where the mark was 75% and chance gives 50%. No other reagent or sort of surface was tested. Si(CH₃)₄, which doesn't react, lay above SiCl₄ on 5 of the 5 fluorides that have both values, where the mark was 5 of 6. No single step's measured barrier was found. RPBE has no dispersion term, so can put a state that dispersion binds, as it does a large adsorbed molecule, far too high. The methods' agreement is therefore also counted without it. A search with twice the effort and another seed led DFT to a highest saddle or a product over 0.1 eV lower in 8 of 28 repeated cases (by up to 1.19 eV), and to another sort of outcome in 3. On bare oxides alone, it found a lower one in 4 of 7. "}, {"for": ["amorphous SiO₂ with 4.1 F per nm²", "α-cristobalite SiO₂(101) with 4.9 F per nm²", "β-Si₃N₄(0001) with 6.0 F and 6.0 NH per nm²"], "about": "A model of a step in thermal atomic layer etching. Materials and reagents are varied systematically, so this pair needn't be a known or workable etch. A star marks what is bound to the surface. Each gas is the one written molecule, though some would condense or form dimers, as those of Al and Ga do strongly. Plane-wave PAW DFT on slabs in the DFT code, with no zero-point terms. A learned potential proposed the structures, r²SCAN+rVV10 converged them, and any other method is a single point on those. This sort missed our check against the temperatures at which chlorosilanes begin to exchange Cl for F on fluoride powders, which tests only an order. Over 14 cases, the path's highest point over the free reagent in r²SCAN+rVV10 put 16 of 22 like pairs (73%) in the measured order, where the mark was 75% and chance gives 50%. No other reagent or sort of surface was tested. Si(CH₃)₄, which doesn't react, lay above SiCl₄ on 5 of the 5 fluorides that have both values, where the mark was 5 of 6. No single step's measured barrier was found. RPBE has no dispersion term, so can put a state that dispersion binds, as it does a large adsorbed molecule, far too high. The methods' agreement is therefore also counted without it. A value “on a cluster” is a hybrid's on the slab, corrected to the named method on a cluster that is cut from it, and so isn't independent of that hybrid's. A search with twice the effort and another seed led DFT to a highest saddle or a product over 0.1 eV lower in 8 of 28 repeated cases (by up to 1.19 eV), and to another sort of outcome in 3. On bare oxides alone, it found a lower one in 4 of 7. "}], "members": [{"member": "CaF₂(111)", "note": "F* + Al(CH₃)₃ → CH₃* + AlF(CH₃)₂. Once the gas had left, the ligand moved to another atom. Its own record lists a doubt.", "r²SCAN+rVV10": 1.08, "HSE06-D3(BJ)": 1.04, "rev-vdW-DF2": 1.07, "RPBE": 1.16, "ωB97M-V": 1.06}, {"member": "GaF₃(01-12) at its fivefold site", "note": "F* + Al(CH₃)₃ → CH₃* + AlF(CH₃)₂. Its own record lists a doubt.", "r²SCAN+rVV10": -0.55, "HSE06-D3(BJ)": -0.52, "rev-vdW-DF2": -0.71, "RPBE": -0.48, "ωB97M-V": -0.59}, {"member": "GaF₃(01-12) at its sixfold site", "note": "F* + Al(CH₃)₃ → CH₃* + AlF(CH₃)₂. Its own record lists a doubt.", "r²SCAN+rVV10": -1.29, "HSE06-D3(BJ)": -1.3, "rev-vdW-DF2": -1.43, "RPBE": -1.26, "ωB97M-V": -1.34}, {"member": "HfF₄(100)", "note": "F* + Al(CH₃)₃ → CH₃* + AlF(CH₃)₂.", "r²SCAN+rVV10": 0.18, "HSE06-D3(BJ)": 0.15, "rev-vdW-DF2": 0.2, "RPBE": 0.33, "ωB97M-V": 0.14}, {"member": "HfF₄(100) with one added HfF₄ unit", "note": "F* + Al(CH₃)₃ → CH₃* + AlF(CH₃)₂. The surfaces before and after are each in the lowest form that was found with the ligand on that atom, and not the path's own. Any moves count from a rebuilt surface, 0.09 eV below the prepared one in r²SCAN+rVV10, in which the Hf atom has 6 F as neighbours. r²SCAN+rVV10 chose those forms, and in rev-vdW-DF2, RPBE and HSE06-D3(BJ) the path's own starting surface is lower.", "r²SCAN+rVV10": 0.3, "rev-vdW-DF2": 0.1, "RPBE": -0.37, "HSE06-D3(BJ)": 0.09, "ωB97M-V": 0.29}, {"member": "LaF₃(0001)", "note": "F* + Al(CH₃)₃ → CH₃* + AlF(CH₃)₂. Once the gas had left, the ligand moved to another atom.", "r²SCAN+rVV10": 0.87, "HSE06-D3(BJ)": 0.84, "rev-vdW-DF2": 0.86, "RPBE": 1.03, "ωB97M-V": 0.87}, {"member": "LiF(100)", "note": "F* + Al(CH₃)₃ → CH₃* + AlF(CH₃)₂. Once the gas had left, the ligand moved to another atom. Its own record lists a doubt.", "r²SCAN+rVV10": 1.48, "HSE06-D3(BJ)": 1.42, "rev-vdW-DF2": 1.48, "RPBE": 1.55, "ωB97M-V": 1.45}, {"member": "MgF₂(110)", "note": "F* + Al(CH₃)₃ → CH₃* + AlF(CH₃)₂. ", "r²SCAN+rVV10": 1.4, "HSE06-D3(BJ)": 1.37, "rev-vdW-DF2": 1.37, "RPBE": 1.51, "ωB97M-V": 1.38}, {"member": "ScF₃(100) at its fivefold site", "note": "F* + Al(CH₃)₃ → CH₃* + AlF(CH₃)₂. Its own record lists a doubt.", "r²SCAN+rVV10": 0.67, "HSE06-D3(BJ)": 0.79, "rev-vdW-DF2": 0.69, "RPBE": 0.9, "ωB97M-V": 0.65}, {"member": "ScF₃(100) at its sixfold site", "note": "F* + Al(CH₃)₃ → CH₃* + AlF(CH₃)₂. Its own record lists a doubt.", "r²SCAN+rVV10": 0.53, "HSE06-D3(BJ)": 0.5, "rev-vdW-DF2": 0.53, "RPBE": 0.56, "ωB97M-V": 0.49}, {"member": "SnF₄(001)", "note": "F* + Al(CH₃)₃ → CH₃* + AlF(CH₃)₂. The gap all but closes on the way. Its own record lists a doubt.", "r²SCAN+rVV10": -2.0, "HSE06-D3(BJ)": -2.07, "rev-vdW-DF2": -2.07, "RPBE": -1.84}, {"member": "SrF₂(111)", "note": "F* + Al(CH₃)₃ → CH₃* + AlF(CH₃)₂. Once the gas had left, the ligand moved to another atom. Its own record lists a doubt.", "r²SCAN+rVV10": 1.03, "HSE06-D3(BJ)": 1.02, "rev-vdW-DF2": 1.05, "RPBE": 1.16, "ωB97M-V": 1.02}, {"member": "YF₃(010)", "note": "F* + Al(CH₃)₃ → CH₃* + AlF(CH₃)₂. Its own record lists a doubt.", "r²SCAN+rVV10": 0.8, "HSE06-D3(BJ)": 0.77, "rev-vdW-DF2": 0.77, "RPBE": 0.9, "ωB97M-V": 0.8}, {"member": "ZnF₂(110)", "note": "F* + Al(CH₃)₃ → CH₃* + AlF(CH₃)₂. The surface after is in the lowest form that was found with the ligand on that atom, and not the path's own. In that form the metal atom has moved by 1.6 Å, and the value includes that. Its own record lists a doubt.", "r²SCAN+rVV10": 0.03, "rev-vdW-DF2": -0.37, "RPBE": -0.65, "HSE06-D3(BJ)": -0.12, "ωB97M-V": -0.01}, {"member": "ZnF₂(110) with one added ZnF₂ unit", "note": "F* + Al(CH₃)₃ → CH₃* + AlF(CH₃)₂. Its own record lists a doubt.", "r²SCAN+rVV10": -0.75, "HSE06-D3(BJ)": -0.94, "rev-vdW-DF2": -1.15, "RPBE": -1.51, "ωB97M-V": -0.81}, {"member": "amorphous AlF₃", "note": "F* + Al(CH₃)₃ → CH₃* + AlF(CH₃)₂. Its own record lists a doubt.", "r²SCAN+rVV10": -0.22, "HSE06-D3(BJ)": -0.24, "rev-vdW-DF2": -0.29, "RPBE": -0.25, "ωB97M-V": -0.26}, {"member": "amorphous AlOF", "note": "F* + Al(CH₃)₃ → CH₃* + AlF(CH₃)₂. The surfaces before and after are each in the lowest form that was found with the ligand on that atom, and not the path's own. Any moves count from a rebuilt surface, 0.21 eV below the prepared one in r²SCAN+rVV10, in which the Al atom has 4 F and 2 O as neighbours. An O and an F have also traded sites about 5 Å from that atom, which gives 0.05 eV of that gain. Its own record lists a doubt.", "r²SCAN+rVV10": -0.03, "rev-vdW-DF2": -0.1, "RPBE": 0.08, "HSE06-D3(BJ)": -0.09, "ωB97M-V": -0.09}, {"member": "amorphous Al₂O₃ with 7.2 F per nm²", "note": "F* + Al(CH₃)₃ → CH₃* + AlF(CH₃)₂. It's on the prepared surface, which can rebuild to a lower form. The surface after is in the lowest form that was found with the ligand on that atom, and not the path's own. In that form the metal atom has moved by 2.9 Å, and the value includes that. Its own record lists a doubt.", "r²SCAN+rVV10": -0.35, "rev-vdW-DF2": -0.55, "RPBE": -0.69, "HSE06-D3(BJ)": -0.33, "ωB97M-V": -0.49}, {"member": "amorphous HfF₄", "note": "F* + Al(CH₃)₃ → CH₃* + AlF(CH₃)₂. Its own record lists a doubt.", "r²SCAN+rVV10": 0.22, "HSE06-D3(BJ)": 0.15, "rev-vdW-DF2": 0.16, "RPBE": 0.15, "ωB97M-V": 0.19}, {"member": "amorphous HfOF₂", "note": "F* + Al(CH₃)₃ → CH₃* + AlF(CH₃)₂. The surfaces before and after are each in the lowest form that was found with the ligand on that atom, and not the path's own. Any moves count from a rebuilt surface, 0.24 eV below the prepared one in r²SCAN+rVV10, in which the Hf atom has moved 2.1 Å and has 6 F and 1 O as neighbours. r²SCAN+rVV10 chose those forms, and in RPBE the path's own starting surface is lower, and in RPBE the path's own product is lower. Its own record lists a doubt.", "r²SCAN+rVV10": 0.26, "rev-vdW-DF2": 0.27, "RPBE": 0.35, "HSE06-D3(BJ)": 0.25, "ωB97M-V": 0.24}, {"member": "amorphous HfO₂ with 6.7 F per nm²", "note": "F* + Al(CH₃)₃ → CH₃* + AlF(CH₃)₂. The whole face can rebuild to a lower form. The surfaces before and after are each in the lowest form that was found with the ligand on that atom, and not the path's own. Any moves count from a rebuilt surface, 0.21 eV below the prepared one in r²SCAN+rVV10, in which the Hf atom has 5 F and 1 O as neighbours. An O and an F beside that atom have traded sites. Its own record lists a doubt.", "r²SCAN+rVV10": 0.22, "rev-vdW-DF2": 0.22, "RPBE": 0.3, "HSE06-D3(BJ)": 0.2, "ωB97M-V": 0.18}, {"member": "amorphous SiO₂ with 4.1 F per nm²", "note": "F* + Al(CH₃)₃ → CH₃* + AlF(CH₃)₂. It's on the prepared surface, which can rebuild to a lower form. Its own record lists a doubt.", "r²SCAN+rVV10": -0.7, "CCSD(T) on a cluster": -0.69, "HSE06-D3(BJ)": -0.72, "rev-vdW-DF2": -0.77, "RPBE": -0.71, "ωB97M-V": -0.72}, {"member": "fluorinated bixbyite In₂O₃(111), with 3.4 F per nm²", "note": "F* + Al(CH₃)₃ → CH₃* + AlF(CH₃)₂. Its own record lists a doubt.", "r²SCAN+rVV10": -0.09, "HSE06-D3(BJ)": -0.19, "rev-vdW-DF2": -0.21, "RPBE": -0.03}, {"member": "fluorinated bixbyite Y₂O₃(111), with 3.1 F per nm²", "note": "F* + Al(CH₃)₃ → CH₃* + AlF(CH₃)₂. Its own record lists a doubt. ", "r²SCAN+rVV10": 0.88, "HSE06-D3(BJ)": 0.84, "rev-vdW-DF2": 0.87, "RPBE": 1.03, "ωB97M-V": 0.86}, {"member": "fluorinated monoclinic HfO₂(-111), with 18.3 F per nm²", "note": "F* + Al(CH₃)₃ → CH₃* + AlF(CH₃)₂. It's on the prepared surface, which can rebuild to a lower form. Its own record lists a doubt.", "r²SCAN+rVV10": 0.23, "HSE06-D3(BJ)": 0.17, "rev-vdW-DF2": 0.22, "RPBE": 0.39, "ωB97M-V": 0.18}, {"member": "fluorinated rutile SnO₂(110), with 9.3 F per nm²", "note": "F* + Al(CH₃)₃ → CH₃* + AlF(CH₃)₂. The gap all but closes on the way. Its own record lists a doubt.", "r²SCAN+rVV10": -1.61, "HSE06-D3(BJ)": -1.69, "rev-vdW-DF2": -1.72, "RPBE": -1.46}, {"member": "fluorinated wurtzite ZnO(10-10), with 11.9 F per nm²", "note": "F* + Al(CH₃)₃ → CH₃* + AlF(CH₃)₂. It's on the prepared surface, which can rebuild to a lower form. The surface after is in the lowest form that was found with the ligand on that atom, and not the path's own. In that form the metal atom has moved by 4.5 Å, and the value includes that. In that form, 1 of the surface's own O has changed site. That state's energy includes this, on which the methods can differ much. Its own record lists a doubt.", "r²SCAN+rVV10": -0.88, "rev-vdW-DF2": -0.97, "RPBE": -0.94, "HSE06-D3(BJ)": -0.8}, {"member": "fluorinated α-Al₂O₃(0001), with 10.2 F per nm²", "note": "F* + Al(CH₃)₃ → CH₃* + AlF(CH₃)₂. It's on the prepared surface, which can rebuild to a lower form. Its own record lists a doubt.", "r²SCAN+rVV10": -0.43, "HSE06-D3(BJ)": -0.47, "rev-vdW-DF2": -0.48, "RPBE": -0.39, "ωB97M-V": -0.48}, {"member": "fluorinated α-Al₂O₃(0001), with 15.3 F per nm²", "note": "F* + Al(CH₃)₃ → CH₃* + AlF(CH₃)₂. The surface after is in the lowest form that was found with the ligand on that atom, and not the path's own. Its own record lists a doubt.", "r²SCAN+rVV10": 0.85, "rev-vdW-DF2": 0.76, "RPBE": 0.97, "HSE06-D3(BJ)": 0.75, "ωB97M-V": 0.79}, {"member": "fluorinated β-Ga₂O₃(010), with 11.6 F per nm²", "note": "F* + Al(CH₃)₃ → CH₃* + AlF(CH₃)₂. It's on the prepared surface, which can rebuild to a lower form. Its own record lists a doubt.", "r²SCAN+rVV10": -1.12, "HSE06-D3(BJ)": -1.35, "rev-vdW-DF2": -1.34, "RPBE": -1.49, "ωB97M-V": -1.11}, {"member": "α-AlF₃(01-12) at its fivefold site", "note": "F* + Al(CH₃)₃ → CH₃* + AlF(CH₃)₂. Its own record lists a doubt.", "r²SCAN+rVV10": 0.71, "HSE06-D3(BJ)": 0.72, "rev-vdW-DF2": 0.62, "RPBE": 0.78, "ωB97M-V": 0.66}, {"member": "α-AlF₃(01-12) at its sixfold site", "note": "F* + Al(CH₃)₃ → CH₃* + AlF(CH₃)₂. Its own record lists a doubt.", "r²SCAN+rVV10": -0.01, "HSE06-D3(BJ)": -0.04, "rev-vdW-DF2": -0.09, "RPBE": 0.0, "ωB97M-V": -0.06}, {"member": "α-AlF₃(01-12) with one added AlF₃ unit", "note": "F* + Al(CH₃)₃ → CH₃* + AlF(CH₃)₂. Its own record lists a doubt.", "r²SCAN+rVV10": -0.31, "HSE06-D3(BJ)": -0.33, "rev-vdW-DF2": -0.38, "RPBE": -0.36, "ωB97M-V": -0.35}, {"member": "α-AlF₃(11-20)", "note": "F* + Al(CH₃)₃ → CH₃* + AlF(CH₃)₂.", "r²SCAN+rVV10": -0.3, "HSE06-D3(BJ)": -0.32, "rev-vdW-DF2": -0.35, "RPBE": -0.22, "ωB97M-V": -0.34}, {"member": "α-cristobalite SiO₂(101) with 4.9 F per nm²", "note": "F* + Al(CH₃)₃ → CH₃* + AlF(CH₃)₂.", "r²SCAN+rVV10": -0.74, "CCSD(T) on a cluster": -0.74, "HSE06-D3(BJ)": -0.77, "rev-vdW-DF2": -0.82, "RPBE": -0.71, "ωB97M-V": -0.77}, {"member": "β-Si₃N₄(0001) with 6.0 F and 6.0 NH per nm²", "note": "F* + Al(CH₃)₃ → CH₃* + AlF(CH₃)₂. Its own record lists a doubt.", "r²SCAN+rVV10": -0.38, "CCSD(T) on a cluster": -0.44, "HSE06-D3(BJ)": -0.46, "rev-vdW-DF2": -0.46, "RPBE": -0.29, "ωB97M-V": -0.43}, {"member": "β-ZrF₄(-111)", "note": "F* + Al(CH₃)₃ → CH₃* + AlF(CH₃)₂. Its own record lists a doubt.", "r²SCAN+rVV10": 0.33, "HSE06-D3(BJ)": 0.34, "rev-vdW-DF2": 0.36, "RPBE": 0.47, "ωB97M-V": 0.33}, {"member": "β-ZrF₄(100)", "note": "F* + Al(CH₃)₃ → CH₃* + AlF(CH₃)₂. Its own record lists a doubt.", "r²SCAN+rVV10": 0.24, "HSE06-D3(BJ)": 0.22, "rev-vdW-DF2": 0.29, "RPBE": 0.45, "ωB97M-V": 0.24}, {"member": "β-ZrF₄(100) with one added ZrF₄ unit", "note": "F* + Al(CH₃)₃ → CH₃* + AlF(CH₃)₂. The surfaces before and after are each in the lowest form that was found with the ligand on that atom, and not the path's own. Any moves count from a rebuilt surface, 0.06 eV below the prepared one in r²SCAN+rVV10, in which the Zr atom has 6 F as neighbours. r²SCAN+rVV10 chose those forms, and in rev-vdW-DF2, RPBE and HSE06-D3(BJ) the path's own starting surface is lower.", "r²SCAN+rVV10": 0.3, "rev-vdW-DF2": 0.14, "RPBE": -0.33, "HSE06-D3(BJ)": 0.11, "ωB97M-V": 0.34}], "agreement": {"margin": 0.03, "all methods but RPBE and CCSD(T) on a cluster": {"on_each_member's_sign": {"agree": 36, "disagree": 0, "too_close_to_tell": 3}, "on_each_pair's_order": {"agree": 689, "disagree": 23, "too_close_to_tell": 29}}, "all methods": {"on_each_member's_sign": {"agree": 33, "disagree": 3, "too_close_to_tell": 3}, "on_each_pair's_order": {"agree": 657, "disagree": 46, "too_close_to_tell": 38}}, "HSE06-D3(BJ) against r²SCAN+rVV10": {"on_each_member's_sign": {"agree": 36, "disagree": 0, "too_close_to_tell": 3}, "on_each_pair's_order": {"agree": 695, "disagree": 17, "too_close_to_tell": 29}, "mean_difference": -0.0477, "mean_absolute_difference_as_percent_of_the_mean_size": 9.8, "mean_absolute_difference_in_changes_between_members_as_percent_of_their_mean_size": 8.3}, "rev-vdW-DF2 against r²SCAN+rVV10": {"on_each_member's_sign": {"agree": 36, "disagree": 0, "too_close_to_tell": 3}, "on_each_pair's_order": {"agree": 696, "disagree": 19, "too_close_to_tell": 26}, "mean_difference": -0.079, "mean_absolute_difference_as_percent_of_the_mean_size": 13.9, "mean_absolute_difference_in_changes_between_members_as_percent_of_their_mean_size": 11.5}, "ωB97M-V against r²SCAN+rVV10": {"on_each_member's_sign": {"agree": 32, "disagree": 0, "too_close_to_tell": 3}, "on_each_pair's_order": {"agree": 574, "disagree": 0, "too_close_to_tell": 21}, "mean_difference": -0.032, "mean_absolute_difference_as_percent_of_the_mean_size": 6.2, "mean_absolute_difference_in_changes_between_members_as_percent_of_their_mean_size": 3.9}, "RPBE against r²SCAN+rVV10": {"on_each_member's_sign": {"agree": 33, "disagree": 2, "too_close_to_tell": 4}, "on_each_pair's_order": {"agree": 665, "disagree": 42, "too_close_to_tell": 34}, "mean_difference": -0.0195, "mean_absolute_difference_as_percent_of_the_mean_size": 27.0, "mean_absolute_difference_in_changes_between_members_as_percent_of_their_mean_size": 26.6}, "CCSD(T) on a cluster against r²SCAN+rVV10": {"on_each_member's_sign": {"agree": 3, "disagree": 0}, "on_each_pair's_order": {"agree": 3, "disagree": 0}, "mean_difference": -0.0167, "mean_absolute_difference_as_percent_of_the_mean_size": 3.8, "mean_absolute_difference_in_changes_between_members_as_percent_of_their_mean_size": 19.4}}}]}